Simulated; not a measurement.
{"formula": "ZnTe", "space_group": "F-43m", "property": "point defect", "of": {"defect": "interstitial Mo"}, "method": {"name": "r²SCAN+rVV10 supercell at one k-point, searched from several starting structures in PBEsol, corrected for its size, and set against HSE06's band edges, with the energies of the states that are stable or nearly so from a larger supercell of 128 atoms", "program": "VASP 6.6.1, with our DFT code for the band edges and the permittivity, and pydefect 0.10.1 for the correction", "known_error": "Twenty-nine levels of Ti to Cu, nearly all in tetrahedral semiconductors, were 0.2 eV from measured ones on average, but both in gaps of over 3.5 eV were 0.8 too high; formation energies were 0.5 eV off for Schottky and Frenkel pairs, nearly all in halides, and a like calculation of neutral oxygen vacancies was 0.8 eV off; those tests had no larger supercell and no 4d or 5d guest."}, "notes": ["Charges from +4 to −4 were calculated, in a supercell of 54 atoms whose images lie 12.9 Å apart. There, at one mean-value k-point, away from Γ, VASP relaxed 36 defect structures with PBEsol, and then, with r²SCAN+rVV10, the best at each charge that the defect held. A relaxation stops, often at its first step in the second functional, once it is predicted to gain under 4 meV more in the first or 8 meV in the second, and that gain is counted. One that runs out of steps may have up to 50 meV left. The size correction (after Kumagai and Oba) uses a static permittivity of 10.3.", "The remaining notes are on the crystal's structure and ground state.", "The gap in r²SCAN+rVV10 is typically 20 to 30% too narrow, by our tests.", "With spin–orbit coupling a gap in r²SCAN+rVV10 is usually too narrow, so it needn't be nearer the real one than the gap without."], "caution": "Some of these results are doubtful; see the notes after them.", "structure": {"cell": {"a": 6.082}, "sites": [["Zn", "4a", 0, 0, 0], ["Te", "4c", 0.25, 0.25, 0.25]], "relaxed_in": "r²SCAN+rVV10", "starting_structure": "a measured one from the Crystallography Open Database"}, "values": {"host_band_gap_eV": 2.32, "stable_charges": [3, 2, 1, 0], "transition_levels": [{"charges": "+3/+2", "above_valence_band_eV": 0.15, "below_conduction_band_eV": 2.17}, {"charges": "+2/+1", "above_valence_band_eV": 0.69, "below_conduction_band_eV": 1.63}, {"charges": "+1/0", "above_valence_band_eV": 1.29, "below_conduction_band_eV": 1.03}], "formation_energy_with_fermi_level_at_valence_band_top_eV": {"+3": 2.03, "+2": 2.18, "+1": 2.87, "0": 4.16, "-1": 6.75, "-2": 9.38, "-3": 11.7}, "formation_energy_with_fermi_level_in_mid_gap_eV": 4.03, "growth_for_these_energies": {"favours_the_defect": "most", "chemical_potentials_from_elements_at_0_K_eV": {"Mo": 0.0}, "in_equilibrium_with": ["elemental Mo"]}, "unpaired_electrons": {"+3": 3, "+2": 2, "+1": 1, "0": 0}, "capture_of_a_carrier": {"charge_before": 0, "captures": "hole", "zero_phonon_line_eV": 1.29, "relaxation_energy_eV": 0.2, "mean_phonon_energy_meV": 17, "huang_rhys_factor": 11.5, "classical_barrier_to_nonradiative_capture_eV": 1.47, "emission_peak_if_radiative_eV": 1.09, "emission_width_at_300_K_eV": 0.24}}, "ground_state": {"method": "r²SCAN+rVV10", "program": "our DFT code", "energy_above_hull_meV_per_atom": 0, "magnetic_order": "none"}, "notes_on_the_results": {"notes": ["Aligned by the mean electrostatic potential, HSE06's valence-band top lies 0.26 eV below r²SCAN+rVV10's, and its conduction-band bottom 0.22 eV above r²SCAN+rVV10's, whose gap is 1.84 eV with the supercell's settings. These values leave out spin–orbit coupling, which narrows the ground state's gap by 0.28 eV. Unless it is said below, a deep level stays put while those edges move, so its depth changes by that edge's shift.", "With r²SCAN+rVV10, VASP also relaxed the states that are stable or nearly so in a larger supercell, of 128 atoms whose images lie 17.2 Å apart, and corrected them likewise. That changed their energies by −0.07 eV at +3, −0.01 eV at +2, +0.02 eV at +1, 0.00 eV at 0 and −0.02 eV at −1. The results include those changes, while the structures, the relaxation that follows a capture and any other state's energy are the first cell's. Counting from the valence-band top, the first cell alone gave (+3/+2) at 0.09 eV; (+2/+1) at 0.66 eV; (+1/0) at 1.30 eV.", "No negative state was found to be stable in the gap (though the crossing (0/−1) lies only 0.27 eV inside the conduction band).", "At a charge of +3, with three unpaired electrons and 93% of the atoms' spin on one Mo, it has 4 Zn at 2.85 Å and 6 Te at 2.99 to 3.01 Å. At a charge of +2, with two unpaired electrons and 90% of the atoms' spin on one Mo, it has 4 Zn at 2.70 to 2.87 Å and 6 Te at 2.98 to 3.09 Å. At a charge of +1, with one unpaired electron and 87% of the atoms' spin on one Mo, it has 4 Zn at 2.66 to 2.85 Å and 6 Te at 2.98 to 3.07 Å. At a charge of 0, it has 4 Zn at 2.66 to 2.72 Å and 6 Te at 3.07 Å.", "At a charge of −2 it or the atoms near it can rearrange, but the best such structure that was found misses being stable by 0.58 eV where it comes nearest: it has 4 Zn at 2.44 to 2.61 Å and 4 Te at 2.74 to 2.96 Å, and 2 Zn atoms have moved 1.6 to 1.8 Å off their sites.", "At a charge of 0 the defect can capture a hole from the valence-band top, which frees 1.29 eV. The atoms then move, by 2.9 amu^½ Å in mass-weighted distance, and give 0.20 eV to phonons, so the emission peaks at 1.09 eV. Of that relaxation, 0.07 eV is the correction for the cell's size, mostly for the ions' polarisation beyond it. The motion and its forces are only those within the cell. By the forces that set off that motion, the phonons' mean energy is 17 meV, and so the Huang–Rhys factor is 12. That makes the band 0.14 eV wide at half its height in the cold, and 0.24 eV at 300 K. The two states' parabolas cross 1.5 eV up, which is the classical barrier to capture without light. Any error in HSE06's gap passes into these energies. Stiff modes rule the phonons' mean energy, so the Huang–Rhys factor is a lower bound. This isn't the light of a transition within Mo's own d or f shells, which wasn't calculated. In our tests in GaN, this method's emission peaks were 0.15 to 0.9 eV too low.", "At a charge of −4 at least one starting structure didn't settle, or rearranged the whole cell, and is left out. Where Mo has a partly filled d or f shell, its levels are less sure, since r²SCAN misplaces such a shell. That near the valence-band top, and at so high a charge, (+3/+2) may not lie in the gap at all, given the error of the correction for the cell's size.", "With the Fermi level at the valence-band top, the formation energy is 3.57 eV at a charge of +4 and 15.35 eV at −4. By these runs those charges are never stable, and in a larger cell the defect may not keep them.", "The size correction reaches 1.9 eV in the first supercell, so the energy at a charge of +3 is less sure. The level (+3/+2) lies inside r²SCAN's own valence band, and would leave the gap if it moved with that edge to HSE06's. Each charge's spin was chosen at a k-point that splits degenerate levels, and in PBEsol unless another came close there, so a higher one may be the true one. Only its likeliest places were calculated, so a lower one may have been missed. Only the nearest neighbours are listed, so longer bonds may be left out.", "The functionals r²SCAN+rVV10, HSE06 and DD-RSH-CAM agree that this defect can turn positive (a donor level), and that it is stable at a charge of +3, +2, +1 and 0. A level counts here however deep it is, and needn't dope the crystal. Of the levels that can be compared, (+3/+2) differs most: r²SCAN+rVV10, HSE06 and DD-RSH-CAM put it 6%, 7% and 15% of the way up their gaps, and differ by 9% of the gap. These results aren't independent: each hybrid starts from r²SCAN+rVV10's structures and spins and tries no other charge, and r²SCAN+rVV10 takes HSE06's band edges.", "Across a series of dopants between the atoms in this crystal, r²SCAN+rVV10 and HSE06 mostly agree on the trend of the levels that both give as values. Among 5 dopants, 12 pairs of those levels have the same charges and lie at least 5% of the gap apart in some functional, and both put 11 of these pairs in the same order. That leaves out any level that one of them doesn't settle, on which they may agree less. DD-RSH-CAM has too few of those levels to be compared."]}, "run_times": {"this_property": ["Our DFT code, r²SCAN single point, 2 runs (2 atoms): 4 s (6×6×6 k-mesh) and 5 s (9×9×9 k-mesh) on 4 vCPUs (AMD EPYC).", "Our DFT code, r²SCAN single point with band energies, 3 runs (2 atoms): from 3 s (6×6×6 k-mesh, bands at 9 k-points) to 4 s (6×6×6 k-mesh, bands at 45 k-points) on 4 vCPUs (AMD EPYC), summing to 10 s.", "Our DFT code, HSE06 single point with band energies (2 atoms, 6×6×6 k-mesh, bands at 3 k-points): 14 s on 16 vCPUs (AMD EPYC).", "Our DFT code, r²SCAN DFPT Γ-point phonons, permittivity and Born charges with their ground state (2 atoms, 7×7×7 k-mesh, further k-points of its own for the field's response): 13 s on 4 vCPUs (AMD EPYC).", "pydefect, finite-size charge corrections, 48 runs: 1 to 4 s each on 4 vCPUs, summing to 1.9 min.", "Its runs, timed or not, include those on the perfect crystal, and any on an element, but not those behind its hull of competing phases."]}}